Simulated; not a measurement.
{"formula": "Na4Pu3HfS8", "space_group": "R-3m", "property": "relaxed structure and formation energy", "method": {"name": "r²SCAN", "program": "dft", "known_error": "On compounds of Pa to Cm in our tests, with or without rVV10, it missed over 50 measured formation enthalpies by 0.07 to 0.08 eV per atom and 147 volumes by 2.2% on average."}, "notes": ["A learned potential took the relaxation's first steps, and DFT finished it. No distortion of lower symmetry was looked for, except any that an order of spins or orbitals brings, so the crystal may be unstable against one.", "The values with spin–orbit coupling rest on a further run, with no atom moved and the spins started along c. All the others leave it out. With Pa to Cm we haven't tested the coupling's effect on the formation energy against measurement, and it can differ much between functionals and between programs.", "The hull is built from a list of measured and predicted phases of these elements, in the same method. Most of those were relaxed by a learned potential and then loosely by DFT, which in a few left the potential's cell as it was.", "In our tests the cohesive energies of 22 transition metals missed by 0.4 eV per atom on average, and a compound carries its elements' errors in proportion.", "In our tests the cohesive energies of Th to Cm missed by up to 1 eV per atom.", "The density takes Pu's mass number as 244.", "The states at the Fermi level are averaged over about 0.1 eV.", "A label such as Na1 counts that element's sites, in the structure's order.", "Our list of phases has no other structure of this formula, so none was compared.", "A partly filled 5f shell has several states in r²SCAN, and a calculation can end in one that is up to 0.1 eV per atom above the lowest, with another gap and another ranking of the magnetic orders. In our tests, r²SCAN's volumes for metals with moments on plutonium ran from 6% too small to 10% too large.", "The moments on plutonium are the spins alone, without the orbital moment, which opposes the spin and is usually as large or larger. The real moments on plutonium, and their order, may be quite different, and in many such metals they vanish. With five 5f electrons plutonium's real moment is about 1 μB at most, and with six it is zero, so a larger spin here doesn't mean a larger real moment.", "Plutonium has no stable isotope, so this crystal is radioactive.", "DFT can miss strong correlation in the 5f bands of plutonium, so the real states at the Fermi level may be quite different.", "r²SCAN can give a metal moments that are too large, or that the real one lacks, and can choose the wrong order."], "caution": "Some of these results are doubtful; see the notes after them.", "values": {"formation_energy_eV_per_atom": -1.868, "energy_above_hull_meV_per_atom": 18, "cohesive_energy_eV_per_atom": 4.62, "band_gap_eV": 0.0, "states_at_fermi_level_per_eV_per_atom": 0.5, "unenhanced_sommerfeld_coefficient_mJ_per_K2_per_mol_of_atoms": 1.19, "density_g_per_cm3": 5.71, "volume_Å3_per_atom": 22.89, "magnetic_order": "ferromagnetic", "kind_of_order_is_decided_in_this_method": false, "net_moment_μB_per_formula_unit": 16.0, "formation_energy_with_spin_orbit_eV_per_atom": -1.847, "band_gap_with_spin_orbit_eV": 0.0, "states_at_fermi_level_with_spin_orbit_per_eV_per_atom": 0.75, "dimensions_of_bonding": 3, "is_polar": false, "nearest_neighbours_Å": {"Hf–S": 2.6, "Pu–S": 2.79, "Na–S": 2.88}, "neighbours": {"Na1": "6 S at 3.08 Å [NaS₆ octahedron]", "Na2": "6 S (4 at 2.88 and 2 at 2.89 Å) [NaS₆ octahedron, angles 80 to 100°]", "Pu": "6 S (2 at 2.79 and 4 at 2.82 Å) [PuS₆ octahedron, angles 81 to 99°]", "Hf": "6 S at 2.60 Å [HfS₆ octahedron]", "S1": "3 Pu at 2.79 Å and 3 Na at 2.89 Å", "S2": "1 Hf at 2.60 Å, 2 Pu at 2.82 Å and 3 Na (2 at 2.88 and 1 at 3.08 Å)"}, "lowest_mixture_of_other_formulas": [{"formula": "Na2HfS3", "space_group": "C2/m", "share_of_atoms": 0.375, "formation_energy_eV_per_atom": -1.72, "structure_is_by_analogy": true}, {"formula": "NaPuS2", "space_group": "R-3m", "share_of_atoms": 0.375, "formation_energy_eV_per_atom": -1.938, "structure_is_by_analogy": true}, {"formula": "NaPu3S4", "space_group": "Cmmm", "share_of_atoms": 0.25, "formation_energy_eV_per_atom": -2.057, "structure_is_from": "Alexandria"}], "energy_above_that_mixture_meV_per_atom": 18}, "structure": {"cell": {"a": 8.009, "c": 19.781}, "sites": [["Na", "3a", 0, 0, 0], ["Na", "9e", 0.5, 0, 0], ["Pu", "9d", 0.5, 0, 0.5], ["Hf", "3b", 0, 0, 0.5], ["S", "6c", 0, 0, 0.246], ["S", "18h", 0.1543, 0.8457, 0.5746]], "relaxed_in": "r²SCAN", "before_relaxation": {"source": "a calculated one from the Alexandria database", "space_group": "R-3m", "cell": {"a": 7.924, "c": 19.951}, "sites": [["Na", "3a", 0, 0, 0], ["Na", "9e", 0.5, 0, 0], ["Pu", "9d", 0.5, 0, 0.5], ["Hf", "3b", 0, 0, 0.5], ["S", "6c", 0, 0, 0.2432], ["S", "18h", 0.1565, 0.8435, 0.5743]]}}, "notes_on_the_results": {"notes": ["Through its 6 S, Na1 shares edges with 6 Na and 6 Pu, and corners with 6 Hf. Through its 6 S, Na2 shares edges with 6 Na, 4 Pu and 2 Hf, and corners with 6 Pu. Through its 6 S, Pu shares edges with 6 Na, 4 Pu and 2 Hf, and corners with 6 Na. Through its 6 S, Hf shares edges with 6 Na and 6 Pu, and corners with 6 Na.", "The formation energy is relative to bcc Na, distorted δ-Pu (not its usual form, antiferromagnetic in r²SCAN, unlike the real metal), hcp Hf and orthorhombic S₈.", "The magnetic order is undecided, since the lowest states are too close to rank with confidence.", "Spin–orbit coupling's change in the states at the Fermi level is so large that it may come from a sharp peak in the density of states, and is then unreliable."]}, "run_times": {"relaxation_and_ground_state": ["The learned potential PET-OMat, first guess at the structure, which DFT may not use (16 atoms): 7 s on 4 vCPUs (AMD EPYC).", "r²SCAN single point, 2 runs (16 atoms, spin-polarised): 64 s (98 k-points, light settings) and 95 s (3×3×3 k-mesh) on 4 vCPUs (Intel Xeon).", "r²SCAN single point, 13 runs (spin-polarised): from 22 s (16 atoms, 108 k-points, light settings) to 7.9 min (64 atoms, 64 k-points, light settings) on 16 vCPUs (Intel Xeon), summing to 30 min.", "r²SCAN relaxation (16 atoms, 5×5×5 k-mesh, spin-polarised, 6 steps): 4.3 min on 16 vCPUs (Intel Xeon).", "r²SCAN single point with band energies, 2 runs (16 atoms, 784 k-points, spin-polarised): 2.5 min (bands at 3 k-points) and 3.6 min (bands at 65 k-points) on 16 vCPUs (Intel Xeon).", "r²SCAN single point with density of states (16 atoms, 4×4×4 k-mesh, 8×8×8 k-mesh for the density of states, spin-polarised): 45 s on 16 vCPUs (Intel Xeon).", "r²SCAN+SOC single point with density of states (16 atoms, 4×4×4 k-mesh, 8×8×8 k-mesh for the density of states): 9.8 min on 16 vCPUs (Intel Xeon).", "Together these used 14 vCPU-hours."]}}